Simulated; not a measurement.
{"material": "LaPd₅ on diamond(110)", "family": "contacts to diamond", "design": {"semiconductor": "diamond", "face": "(110)", "contact": "LaPd5", "termination": null}, "name": "LaPd₅ on diamond(110)", "semiconductor": "diamond", "semiconductor_face": "(110)", "contact": "LaPd5", "contact_structure": "relaxed from COD 1522597", "contact_space_group": "P6/mmm", "spin": "none, so any magnetic order is left out", "terminating_element": null, "segregated_element": null, "method": "Periodic cells of alternating semiconductor and contact, each with two interfaces and its own orientation of the contact, which takes the strain. The learned potential PET-MAD chose each cell's endings and arrangement. Our DFT code then relaxed all but the semiconductor's middle in r²SCAN (PAW, 480 eV). A barrier joins r²SCAN's Fermi level to the bulk's HSE06 band edges through the electrostatic potential in that middle, with spin–orbit coupling in the valence edge. It and the interface energy are means of the cell's two interfaces. The interface energy is against the bulk semiconductor and the strained contact, whose strain energy is the learned potential's, at the chemical potentials given, which are in the middle of any range that is left free, and against the pure element for any added atoms. That with no reservoir has each cell at the potentials that favour it least, of those that the two crystals allow. A relaxation has settled once its forces are under 0.12 eV/Å and the next step promises under 0.03 eV, or once they are under 0.35 eV/Å and two steps have gained under 0.03 eV.", "check_against_measurements": {"summary": "This method failed its comparison with measurements on such contacts. Against published hole barriers of 38 contacts on bare or terminated diamond, it was 0.62 eV off (root mean square), and 0.31 eV too high on average. The difference between two contacts or terminations was 0.66 eV off, which ties with the 0.67 eV of predicting none. Compounds and interface energies are unchecked. That comparison came before terminated faces were made to keep their order, and a rerun of most of those cases was no better. The calculated gap is 5.30 eV, against a measured 5.47 (as quoted by Baumann and Nemanich, Journal of Applied Physics 83, 2072, 1998). So these values are this method's, and aren't known to be a real contact's.", "properties": {}}, "notes": ["every interface is clean and at 0 K; the search lets the outer 3 to 4 Å of each crystal mix, which for a reactive metal can take up most or all of the contact, as that may be only 11 Å thick", "the search is short and can miss the lowest arrangement, and the barriers have no image lowering or band bending", "the k-mesh is shifted to leave out the zone's centre, so states at a band's very edge aren't sampled; a negative barrier means that the Fermi level lies in the band, and its size is rough", "VASP supplied the band edges' small steps from the k-mesh to the true extrema, and the spin–orbit shift"], "electron_barrier_eV": 3.97, "hole_barrier_eV": 1.33, "hse06_band_gap_eV": 5.3, "interface_energy_J_per_m2": 4.27, "interface_energy_with_no_reservoir_J_per_m2": 4.49, "values_are": "means over the cells", "cells_without_a_result": 0, "barrier_standard_error_eV": 0.1, "barrier_standard_error_is": "from the 0.14 eV by which such a contact's cells usually scatter", "chemical_potentials_against_the_elements_eV": {"C": 0.0, "La": -1.82, "Pd": -0.36}, "cells": [{"contact_face": "(10-12)", "contact_strains_percent": [3.9, -5.8], "area_angstrom2": 53.8, "formula": "C156La7Pd31", "electron_barrier_eV": 3.98, "hole_barrier_eV": 1.31, "interface_energy_J_per_m2": 4.18, "k_mesh": [6, 4, 1], "largest_force_eV_per_angstrom": 0.231, "relaxation_settled": true, "thickest_mixed_layer_angstrom": 0.0, "contact_atoms": 38, "contact_atoms_over_3.6_angstrom_from_the_semiconductors": 23, "structure_from_the_learned_potential": {"lattice_angstrom": [[5.035, 0.0, 0.0], [0.0, 10.682, 0.0], [1.399, 2.681, 29.63]], "species": ["Pd", "Pd", "Pd", "La", "Pd", "La", "Pd", "Pd", "Pd", "Pd", "Pd", "C", "C", "C", "C", "C", "C", "C", "C", "C", "C", "C", "C", "C", "C", "C", "C", "C", "C", "C", "C", "C", "C", "C", "C", "C", "C", "C", "C", "C", "C", "C", "C", "C", "C", "C", "C", "C", "C", "C", "C", "C", "C", "C", "C", "C", "C", "C", "C", "C", "C", "C", "C", "C", "C", "C", "C", "C", "C", "C", "C", "C", "C", "C", "C", "C", "C", "C", "C", "C", "C", "C", "C", "C", "C", "C", "C", "C", "C", "C", "C", "C", "C", "C", "C", "C", "C", "C", "C", "C", "C", "C", "C", "C", "C", "C", "C", "C", "C", "C", "C", "C", "C", "C", "C", "C", "C", "C", "C", "C", "C", "C", "C", "C", "C", "C", "C", "C", "C", "C", "C", "C", "C", "C", "C", "C", "C", "C", "C", "C", "C", "C", "C", "C", "C", "C", "C", "C", "C", "C", "C", "C", "C", "C", "C", "C", "C", "C", "C", "C", "C", "C", "C", "C", "C", "C", "C", "Pd", "Pd", "Pd", "Pd", "Pd", "La", "Pd", "La", "Pd", "Pd", "Pd", "Pd", "Pd", "La", "Pd", "Pd", "Pd", "Pd", "Pd", "La", "Pd", "Pd", "Pd", "Pd", "Pd", "La", "Pd"], "cartesian_positions_angstrom": [[2.501, 10.677, -11.097], [0.013, 10.715, -11.103], [3.792, 4.601, -10.958], [1.259, 2.913, -9.959], [1.265, 8.288, -10.335], [3.788, 8.816, -9.177], [2.502, 6.155, -9.048], [0.026, 6.151, -9.045], [3.772, 1.207, -8.937], [1.26, 0.197, -8.466], [3.775, 3.888, -8.351], [1.256, 1.838, -6.978], [2.547, 2.639, -6.909], [-0.001, 6.109, -6.904], [2.518, 6.116, -6.908], [5.002, 2.636, -6.911], [3.773, 1.811, -6.896], [3.773, 5.314, -6.829], [0.022, 9.761, -6.834], [2.504, 9.756, -6.826], [3.783, 9.0, -6.843], [1.26, 9.008, -6.798], [1.262, 5.397, -6.796], [1.255, 7.971, -5.708], [2.529, 7.139, -5.717], [5.025, 7.131, -5.712], [1.26, 4.395, -5.687], [3.781, 8.012, -5.691], [3.778, 0.885, -5.681], [5.036, 3.549, -5.662], [1.256, 0.918, -5.667], [2.518, 3.55, -5.658], [2.512, 0.056, -5.662], [0.004, 0.048, -5.665], [3.777, 4.411, -5.626], [2.522, 6.235, -4.422], [5.034, 6.227, -4.418], [1.26, 8.905, -4.41], [1.263, 5.341, -4.41], [3.777, 1.776, -4.405], [0.005, 9.801, -4.403], [2.517, 9.8, -4.407], [3.78, 8.898, -4.408], [-0.001, 2.668, -4.397], [3.776, 5.334, -4.393], [1.256, 1.784, -4.398], [2.517, 2.665, -4.396], [0.0, 7.121, -3.147], [3.777, 4.451, -3.147], [0.0, 0.0, -3.147], [3.777, 8.011, -3.147], [0.0, 3.561, -3.147], [3.777, 0.89, -3.147], [2.518, 7.121, -3.147], [1.259, 4.451, -3.147], [2.518, 0.0, -3.147], [1.259, 8.011, -3.147], [2.518, 3.561, -3.147], [1.259, 0.89, -3.147], [1.259, 8.902, -1.888], [0.0, 6.231, -1.888], [1.259, 1.78, -1.888], [0.0, 9.792, -1.888], [1.259, 5.341, -1.888], [0.0, 2.67, -1.888], [3.777, 8.902, -1.888], [2.518, 6.231, -1.888], [3.777, 1.78, -1.888], [2.518, 9.792, -1.888], [3.777, 5.341, -1.888], [2.518, 2.67, -1.888], [2.518, 0.0, -0.629], [1.259, 8.011, -0.629], [2.518, 3.561, -0.629], [1.259, 0.89, -0.629], [2.518, 7.121, -0.629], [1.259, 4.451, -0.629], [0.0, 0.0, -0.629], [3.777, 8.011, -0.629], [0.0, 3.561, -0.629], [3.777, 0.89, -0.629], [0.0, 7.121, -0.629], [3.777, 4.451, -0.629], [3.777, 1.78, 0.629], [2.518, 9.792, 0.629], [3.777, 5.341, 0.629], [2.518, 2.67, 0.629], [3.777, 8.902, 0.629], [2.518, 6.231, 0.629], [1.259, 1.78, 0.629], [0.0, 9.792, 0.629], [1.259, 5.341, 0.629], [0.0, 2.67, 0.629], [1.259, 8.902, 0.629], [0.0, 6.231, 0.629], [0.0, 3.561, 1.888], [3.777, 0.89, 1.888], [0.0, 7.121, 1.888], [3.777, 4.451, 1.888], [0.0, 0.0, 1.888], [3.777, 8.011, 1.888], [2.518, 3.561, 1.888], [1.259, 0.89, 1.888], [2.518, 7.121, 1.888], [1.259, 4.451, 1.888], [2.518, 0.0, 1.888], [1.259, 8.011, 1.888], [1.259, 5.341, 3.147], [0.0, 2.67, 3.147], [1.259, 8.902, 3.147], [0.0, 6.231, 3.147], [1.259, 1.78, 3.147], [0.0, 9.792, 3.147], [3.777, 5.341, 3.147], [2.518, 2.67, 3.147], [3.777, 8.902, 3.147], [2.518, 6.231, 3.147], [3.777, 1.78, 3.147], [2.518, 9.792, 3.147], [5.038, 0.001, 4.396], [1.257, 0.89, 4.4], [2.518, 0.006, 4.4], [2.518, 3.563, 4.406], [5.036, 7.125, 4.406], [3.778, 8.011, 4.397], [3.782, 0.888, 4.399], [1.26, 4.449, 4.4], [5.036, 3.568, 4.4], [3.775, 4.454, 4.405], [2.522, 7.121, 4.4], [1.263, 8.008, 4.415], [5.033, 9.798, 5.663], [2.519, 2.674, 5.655], [3.771, 1.789, 5.645], [3.777, 8.898, 5.649], [1.268, 1.788, 5.654], [2.516, 9.794, 5.658], [0.0, 2.665, 5.66], [2.511, 6.236, 5.655], [3.775, 5.349, 5.661], [1.253, 8.906, 5.678], [1.253, 5.341, 5.658], [-0.002, 6.232, 5.676], [3.771, 0.905, 6.908], [5.034, 0.051, 6.927], [2.514, 0.031, 6.922], [2.513, 7.141, 6.92], [1.264, 0.898, 6.922], [2.524, 3.558, 6.915], [3.769, 7.993, 6.91], [3.777, 4.424, 6.912], [5.03, 3.563, 6.943], [1.254, 8.01, 6.967], [1.257, 4.415, 6.942], [5.03, 7.139, 6.962], [1.272, 5.408, 8.094], [5.003, 9.745, 8.088], [2.512, 6.188, 8.104], [3.73, 5.375, 8.105], [2.537, 9.754, 8.118], [5.022, 6.127, 8.16], [3.766, 8.944, 8.102], [1.273, 1.845, 8.143], [3.771, 1.8, 8.163], [2.535, 2.651, 8.161], [-0.001, 2.607, 8.173], [1.238, 9.003, 8.191], [3.687, 0.222, 9.654], [2.656, 4.184, 9.684], [1.196, 0.863, 9.924], [0.549, 6.086, 10.2], [0.105, 3.315, 10.168], [3.126, 7.506, 10.298], [0.725, 8.908, 10.29], [2.751, 2.098, 11.921], [0.02, 10.724, 12.135], [4.028, 5.034, 12.132], [1.533, 4.799, 12.321], [2.595, 9.648, 12.366], [0.12, 2.745, 13.351], [0.232, 8.071, 13.482], [2.73, 6.671, 13.847], [1.393, 0.579, 14.377], [3.908, 0.546, 14.452], [0.129, 5.129, 14.665], [2.609, 9.053, 15.3], [2.657, 3.846, 15.629], [0.137, 2.336, 16.122], [4.021, 6.981, 16.274], [1.514, 6.781, 16.355], [2.619, 0.95, 16.748], [0.094, 4.823, 17.538], [0.132, 9.906, 17.11], [2.665, 8.512, 18.124]]}, "structure_relaxed_in_r2scan": {"lattice_angstrom": [[5.035, 0.0, 0.0], [0.0, 10.682, 0.0], [1.334, 2.605, 29.645]], "species": ["Pd", "Pd", "Pd", "La", "Pd", "La", "Pd", "Pd", "Pd", "Pd", "Pd", "C", "C", "C", "C", "C", "C", "C", "C", "C", "C", "C", "C", "C", "C", "C", "C", "C", "C", "C", "C", "C", "C", "C", "C", "C", "C", "C", "C", "C", "C", "C", "C", "C", "C", "C", "C", "C", "C", "C", "C", "C", "C", "C", "C", "C", "C", "C", "C", "C", "C", "C", "C", "C", "C", "C", "C", "C", "C", "C", "C", "C", "C", "C", "C", "C", "C", "C", "C", "C", "C", "C", "C", "C", "C", "C", "C", "C", "C", "C", "C", "C", "C", "C", "C", "C", "C", "C", "C", "C", "C", "C", "C", "C", "C", "C", "C", "C", "C", "C", "C", "C", "C", "C", "C", "C", "C", "C", "C", "C", "C", "C", "C", "C", "C", "C", "C", "C", "C", "C", "C", "C", "C", "C", "C", "C", "C", "C", "C", "C", "C", "C", "C", "C", "C", "C", "C", "C", "C", "C", "C", "C", "C", "C", "C", "C", "C", "C", "C", "C", "C", "C", "C", "C", "C", "C", "C", "Pd", "Pd", "Pd", "Pd", "Pd", "La", "Pd", "La", "Pd", "Pd", "Pd", "Pd", "Pd", "La", "Pd", "Pd", "Pd", "Pd", "Pd", "La", "Pd", "Pd", "Pd", "Pd", "Pd", "La", "Pd"], "cartesian_positions_angstrom": [[2.524, 10.687, -11.099], [0.032, 10.791, -11.099], [3.808, 4.661, -10.932], [1.27, 2.928, -10.084], [1.262, 8.307, -10.289], [3.791, 8.81, -9.201], [2.507, 6.154, -8.986], [0.05, 6.14, -8.976], [3.774, 1.162, -8.879], [1.264, 0.181, -8.459], [3.781, 3.879, -8.338], [1.26, 1.84, -6.973], [2.552, 2.638, -6.898], [-0.002, 6.125, -6.861], [2.524, 6.126, -6.865], [5.002, 2.636, -6.898], [3.776, 1.789, -6.878], [3.778, 5.324, -6.801], [0.02, 9.776, -6.818], [2.5, 9.777, -6.818], [3.778, 9.002, -6.839], [1.26, 9.011, -6.796], [1.26, 5.39, -6.807], [1.26, 7.975, -5.716], [2.527, 7.139, -5.711], [5.029, 7.139, -5.71], [1.259, 4.392, -5.687], [3.778, 8.015, -5.693], [3.778, 0.878, -5.669], [5.034, 3.542, -5.661], [1.258, 0.93, -5.671], [2.521, 3.544, -5.661], [2.509, 0.053, -5.662], [0.01, 0.051, -5.662], [3.778, 4.408, -5.627], [2.517, 6.228, -4.418], [5.034, 6.228, -4.417], [1.26, 8.904, -4.411], [1.258, 5.338, -4.416], [3.776, 1.782, -4.4], [0.003, 9.794, -4.405], [2.514, 9.796, -4.407], [3.775, 8.903, -4.408], [0.001, 2.662, -4.396], [3.776, 5.338, -4.396], [1.259, 1.789, -4.4], [2.516, 2.663, -4.397], [0.0, 7.121, -3.147], [3.777, 4.451, -3.147], [0.0, 0.0, -3.147], [3.777, 8.011, -3.147], [0.0, 3.561, -3.147], [3.777, 0.89, -3.147], [2.518, 7.121, -3.147], [1.259, 4.451, -3.147], [2.518, 0.0, -3.147], [1.259, 8.011, -3.147], [2.518, 3.561, -3.147], [1.259, 0.89, -3.147], [1.259, 8.902, -1.888], [0.0, 6.231, -1.888], [1.259, 1.78, -1.888], [0.0, 9.792, -1.888], [1.259, 5.341, -1.888], [0.0, 2.67, -1.888], [3.777, 8.902, -1.888], [2.518, 6.231, -1.888], [3.777, 1.78, -1.888], [2.518, 9.792, -1.888], [3.777, 5.341, -1.888], [2.518, 2.67, -1.888], [2.518, 0.0, -0.629], [1.259, 8.011, -0.629], [2.518, 3.561, -0.629], [1.259, 0.89, -0.629], [2.518, 7.121, -0.629], [1.259, 4.451, -0.629], [0.0, 0.0, -0.629], [3.777, 8.011, -0.629], [0.0, 3.561, -0.629], [3.777, 0.89, -0.629], [0.0, 7.121, -0.629], [3.777, 4.451, -0.629], [3.777, 1.78, 0.629], [2.518, 9.792, 0.629], [3.777, 5.341, 0.629], [2.518, 2.67, 0.629], [3.777, 8.902, 0.629], [2.518, 6.231, 0.629], [1.259, 1.78, 0.629], [0.0, 9.792, 0.629], [1.259, 5.341, 0.629], [0.0, 2.67, 0.629], [1.259, 8.902, 0.629], [0.0, 6.231, 0.629], [0.0, 3.561, 1.888], [3.777, 0.89, 1.888], [0.0, 7.121, 1.888], [3.777, 4.451, 1.888], [0.0, 0.0, 1.888], [3.777, 8.011, 1.888], [2.518, 3.561, 1.888], [1.259, 0.89, 1.888], [2.518, 7.121, 1.888], [1.259, 4.451, 1.888], [2.518, 0.0, 1.888], [1.259, 8.011, 1.888], [1.259, 5.341, 3.147], [0.0, 2.67, 3.147], [1.259, 8.902, 3.147], [0.0, 6.231, 3.147], [1.259, 1.78, 3.147], [0.0, 9.792, 3.147], [3.777, 5.341, 3.147], [2.518, 2.67, 3.147], [3.777, 8.902, 3.147], [2.518, 6.231, 3.147], [3.777, 1.78, 3.147], [2.518, 9.792, 3.147], [5.037, -0.0, 4.404], [1.26, 0.886, 4.402], [2.518, -0.005, 4.406], [2.517, 3.564, 4.4], [5.036, 7.121, 4.415], [3.779, 8.013, 4.41], [3.777, 0.887, 4.402], [1.256, 4.449, 4.404], [5.035, 3.558, 4.412], [3.78, 4.451, 4.404], [2.521, 7.122, 4.408], [1.259, 8.008, 4.414], [5.035, 9.793, 5.667], [2.518, 2.667, 5.646], [3.775, 1.786, 5.651], [3.781, 8.9, 5.673], [1.261, 1.781, 5.657], [2.518, 9.788, 5.668], [0.002, 2.662, 5.673], [2.515, 6.23, 5.665], [3.778, 5.343, 5.664], [1.256, 8.904, 5.676], [1.258, 5.337, 5.668], [0.003, 6.226, 5.68], [3.769, 0.904, 6.911], [5.028, 0.043, 6.93], [2.517, 0.033, 6.912], [2.522, 7.143, 6.932], [1.262, 0.893, 6.926], [2.527, 3.552, 6.902], [3.777, 7.988, 6.946], [3.777, 4.42, 6.92], [5.03, 3.56, 6.95], [1.26, 8.0, 6.969], [1.266, 4.406, 6.932], [5.039, 7.126, 6.975], [1.299, 5.376, 8.083], [5.008, 9.746, 8.074], [2.533, 6.186, 8.105], [3.752, 5.362, 8.091], [2.53, 9.78, 8.103], [5.047, 6.12, 8.159], [3.763, 8.965, 8.116], [1.264, 1.838, 8.143], [3.76, 1.801, 8.153], [2.523, 2.664, 8.14], [-0.006, 2.608, 8.176], [1.249, 8.997, 8.147], [3.64, 0.272, 9.663], [2.584, 4.204, 9.66], [1.132, 0.824, 9.916], [0.403, 6.08, 10.227], [0.054, 3.322, 10.165], [3.033, 7.488, 10.365], [0.682, 8.895, 10.258], [2.676, 2.074, 11.888], [-0.062, 10.694, 12.148], [3.942, 4.967, 12.168], [1.447, 4.81, 12.305], [2.48, 9.651, 12.447], [0.07, 2.742, 13.388], [0.152, 8.048, 13.538], [2.655, 6.564, 13.926], [1.257, 0.522, 14.423], [3.776, 0.595, 14.436], [0.09, 5.143, 14.672], [2.566, 9.024, 15.297], [2.606, 3.829, 15.636], [0.073, 2.309, 16.146], [3.956, 6.968, 16.326], [1.446, 6.776, 16.408], [2.532, 0.912, 16.789], [0.016, 4.803, 17.572], [0.056, 9.916, 17.072], [2.613, 8.454, 18.184]]}}, {"contact_face": "(20-21)", "contact_strains_percent": [6.1, -5.8], "area_angstrom2": 53.8, "formula": "C144La7Pd31", "electron_barrier_eV": 3.96, "hole_barrier_eV": 1.34, "interface_energy_J_per_m2": 4.37, "rough_electron_barriers_at_the_semiconductors_upper_and_lower_faces_from_the_field_in_its_middle_eV": [3.85, 4.06], "k_mesh": [6, 4, 1], "largest_force_eV_per_angstrom": 0.279, "relaxation_settled": true, "thickest_mixed_layer_angstrom": 0.0, "contact_atoms": 38, "contact_atoms_over_3.6_angstrom_from_the_semiconductors": 24, "structure_from_the_learned_potential": {"lattice_angstrom": [[-5.035, 0.0, 0.0], [-2.518, -10.682, 0.0], [0.631, -4.517, 28.673]], "species": ["Pd", "Pd", "Pd", "La", "Pd", "Pd", "Pd", "Pd", "La", "Pd", "Pd", "C", "C", "C", "C", "C", "C", "C", "C", "C", "C", "C", "C", "C", "C", "C", "C", "C", "C", "C", "C", "C", "C", "C", "C", "C", "C", "C", "C", "C", "C", "C", "C", "C", "C", "C", "C", "C", "C", "C", "C", "C", "C", "C", "C", "C", "C", "C", "C", "C", "C", "C", "C", "C", "C", "C", "C", "C", "C", "C", "C", "C", "C", "C", "C", "C", "C", "C", "C", "C", "C", "C", "C", "C", "C", "C", "C", "C", "C", "C", "C", "C", "C", "C", "C", "C", "C", "C", "C", "C", "C", "C", "C", "C", "C", "C", "C", "C", "C", "C", "C", "C", "C", "C", "C", "C", "C", "C", "C", "C", "C", "C", "C", "C", "C", "C", "C", "C", "C", "C", "C", "C", "C", "C", "C", "C", "C", "C", "C", "C", "C", "C", "C", "C", "C", "C", "C", "C", "C", "C", "C", "C", "C", "C", "C", "Pd", "La", "Pd", "Pd", "Pd", "Pd", "La", "Pd", "Pd", "Pd", "Pd", "Pd", "La", "Pd", "Pd", "Pd", "Pd", "Pd", "La", "Pd", "Pd", "Pd", "Pd", "Pd", "La", "Pd", "Pd"], "cartesian_positions_angstrom": [[-1.482, -0.784, -11.229], [-5.169, -6.19, -11.373], [-3.977, -8.826, -11.001], [-3.839, -2.32, -10.777], [-6.486, -8.255, -9.934], [-1.425, -5.139, -9.152], [-0.046, -0.005, -8.882], [-1.292, -2.411, -8.885], [-3.899, -6.882, -8.847], [-5.1, -10.095, -8.419], [-3.779, -3.38, -8.284], [-1.255, -5.232, -6.953], [-5.028, -0.926, -6.94], [-2.517, -8.117, -6.942], [-1.26, -1.707, -6.923], [-2.522, -0.906, -6.913], [-3.775, -1.741, -6.904], [-6.263, -8.862, -6.881], [-5.028, -8.062, -6.861], [-3.791, -8.848, -6.829], [-2.533, -4.508, -6.824], [-5.007, -4.508, -6.814], [-3.772, -5.298, -6.813], [-6.301, -6.259, -5.712], [-2.513, -7.134, -5.698], [-1.268, -2.664, -5.688], [-7.546, -10.671, -5.689], [-6.29, -9.822, -5.67], [-5.043, -7.107, -5.669], [-3.772, -9.833, -5.667], [-2.523, -3.518, -5.663], [-5.041, -3.513, -5.66], [-3.773, -6.272, -5.655], [-5.035, -10.679, -5.656], [-3.78, -2.658, -5.651], [-1.264, -5.344, -4.42], [-1.268, -1.779, -4.404], [-5.035, -4.46, -4.403], [-2.511, -8.012, -4.4], [-2.515, -4.451, -4.402], [-5.04, -0.896, -4.408], [-3.772, -8.9, -4.401], [-6.295, -8.904, -4.397], [-5.041, -8.011, -4.394], [-3.78, -1.781, -4.392], [-2.526, -0.892, -4.391], [-3.768, -5.348, -4.393], [0.0, 0.0, -3.147], [-1.259, -2.67, -3.147], [-2.518, -7.121, -3.147], [-3.777, -9.792, -3.147], [-2.518, 0.0, -3.147], [-3.777, -2.67, -3.147], [-5.036, -7.121, -3.147], [-6.294, -9.792, -3.147], [-5.036, -3.561, -3.147], [-6.294, -6.231, -3.147], [-2.518, -3.561, -3.147], [-3.777, -6.231, -3.147], [-6.294, -8.902, -1.888], [-5.036, -0.89, -1.888], [-1.259, -5.341, -1.888], [-2.518, -8.011, -1.888], [-3.777, -8.902, -1.888], [-2.518, -0.89, -1.888], [-3.777, -5.341, -1.888], [-5.036, -8.011, -1.888], [-3.777, -1.78, -1.888], [-5.036, -4.451, -1.888], [-1.259, -1.78, -1.888], [-2.518, -4.451, -1.888], [-5.036, -7.121, -0.629], [-6.294, -9.792, -0.629], [-5.036, -3.561, -0.629], [-6.294, -6.231, -0.629], [-2.518, -7.121, -0.629], [-3.777, -9.792, -0.629], [-2.518, -3.561, -0.629], [-3.777, -6.231, -0.629], [-2.518, 0.0, -0.629], [-3.777, -2.67, -0.629], [0.0, 0.0, -0.629], [-1.259, -2.67, -0.629], [-3.777, -5.341, 0.629], [-5.036, -8.011, 0.629], [-3.777, -1.78, 0.629], [-5.036, -4.451, 0.629], [-6.294, -5.341, 0.629], [-2.518, -8.011, 0.629], [-1.259, -1.78, 0.629], [-2.518, -4.451, 0.629], [-3.777, -8.902, 0.629], [-2.518, -0.89, 0.629], [-6.294, -8.902, 0.629], [-5.036, -0.89, 0.629], [-2.518, -3.561, 1.888], [-3.777, -6.231, 1.888], [-2.518, 0.0, 1.888], [-3.777, -2.67, 1.888], [-5.036, -3.561, 1.888], [-6.294, -6.231, 1.888], [0.0, 0.0, 1.888], [-1.259, -2.67, 1.888], [-2.518, -7.121, 1.888], [-3.777, -9.792, 1.888], [-5.036, -7.121, 1.888], [-6.294, -9.792, 1.888], [-1.259, -1.78, 3.147], [-2.518, -4.451, 3.147], [-3.777, -8.902, 3.147], [-2.518, -0.89, 3.147], [-3.777, -1.78, 3.147], [-5.036, -4.451, 3.147], [-6.294, -8.902, 3.147], [-5.036, -0.89, 3.147], [-1.259, -5.341, 3.147], [-2.518, -8.011, 3.147], [-3.777, -5.341, 3.147], [-5.036, -8.011, 3.147], [-2.525, -7.12, 4.391], [-6.299, -6.232, 4.394], [-2.515, -3.562, 4.39], [-3.774, -2.676, 4.397], [-3.783, -9.785, 4.408], [-3.781, -6.231, 4.396], [-5.036, -3.559, 4.405], [-5.035, -10.686, 4.41], [-1.258, -2.676, 4.402], [-7.552, -10.677, 4.409], [-5.039, -7.113, 4.416], [-6.289, -9.785, 4.41], [-2.517, -4.465, 5.64], [-1.262, -5.313, 5.655], [-2.523, -8.001, 5.66], [-3.781, -5.307, 5.664], [-3.782, -8.852, 5.672], [-5.037, -4.47, 5.672], [-6.295, -8.837, 5.684], [-3.766, -1.803, 5.69], [-1.259, -1.796, 5.712], [-2.515, -0.949, 5.703], [-5.033, -0.956, 5.697], [-5.039, -7.99, 5.715], [-2.53, -10.593, 6.761], [-2.532, -7.043, 6.836], [-3.771, -9.876, 6.806], [-5.042, -10.598, 6.807], [-6.304, -9.865, 6.822], [-3.759, -6.254, 6.862], [-6.341, -6.238, 6.868], [-2.493, -3.56, 6.878], [-3.762, -2.771, 6.898], [-1.253, -2.761, 6.921], [-5.04, -3.53, 6.914], [-5.056, -6.99, 6.997], [-2.38, -5.051, 8.397], [-2.908, -8.518, 8.827], [-3.54, -2.041, 8.79], [-4.919, -4.411, 8.843], [-5.563, -10.144, 8.861], [-5.474, -7.195, 9.173], [-0.943, -1.767, 10.092], [-3.352, -6.308, 10.773], [-4.432, -9.036, 11.057], [-3.356, -3.615, 10.974], [-6.877, -8.581, 11.519], [-3.455, -0.654, 11.293], [-5.858, -5.604, 12.116], [-3.268, -10.61, 12.822], [-1.961, -2.422, 12.942], [-3.669, -7.651, 13.217], [-4.479, -2.35, 13.185], [-3.309, -4.843, 13.441], [-5.831, -9.797, 14.237], [-5.908, -4.072, 14.884], [-1.867, -6.68, 15.0], [-0.897, -1.244, 15.186], [-4.41, -6.318, 15.426], [-3.336, -8.967, 15.581], [-3.362, -3.071, 16.05], [-5.766, -8.208, 17.114], [-4.515, -0.052, 17.148]]}, "structure_relaxed_in_r2scan": {"lattice_angstrom": [[-5.035, 0.0, 0.0], [-2.518, -10.682, 0.0], [0.52, -4.557, 28.65]], "species": ["Pd", "Pd", "Pd", "La", "Pd", "Pd", "Pd", "Pd", "La", "Pd", "Pd", "C", "C", "C", "C", "C", "C", "C", "C", "C", "C", "C", "C", "C", "C", "C", "C", "C", "C", "C", "C", "C", "C", "C", "C", "C", "C", "C", "C", "C", "C", "C", "C", "C", "C", "C", "C", "C", "C", "C", "C", "C", "C", "C", "C", "C", "C", "C", "C", "C", "C", "C", "C", "C", "C", "C", "C", "C", "C", "C", "C", "C", "C", "C", "C", "C", "C", "C", "C", "C", "C", "C", "C", "C", "C", "C", "C", "C", "C", "C", "C", "C", "C", "C", "C", "C", "C", "C", "C", "C", "C", "C", "C", "C", "C", "C", "C", "C", "C", "C", "C", "C", "C", "C", "C", "C", "C", "C", "C", "C", "C", "C", "C", "C", "C", "C", "C", "C", "C", "C", "C", "C", "C", "C", "C", "C", "C", "C", "C", "C", "C", "C", "C", "C", "C", "C", "C", "C", "C", "C", "C", "C", "C", "C", "C", "Pd", "La", "Pd", "Pd", "Pd", "Pd", "La", "Pd", "Pd", "Pd", "Pd", "Pd", "La", "Pd", "Pd", "Pd", "Pd", "Pd", "La", "Pd", "Pd", "Pd", "Pd", "Pd", "La", "Pd", "Pd"], "cartesian_positions_angstrom": [[-1.4, -0.606, -11.186], [-5.129, -6.112, -11.42], [-3.883, -8.66, -11.045], [-3.801, -1.857, -10.592], [-6.404, -8.196, -9.986], [-1.28, -5.104, -9.13], [-0.107, 0.161, -8.761], [-1.271, -2.412, -8.854], [-3.816, -6.883, -8.787], [-5.156, -10.12, -8.458], [-3.78, -3.432, -8.304], [-1.262, -5.229, -6.925], [-5.04, -0.92, -6.924], [-2.509, -8.131, -6.885], [-1.274, -1.699, -6.91], [-2.54, -0.896, -6.904], [-3.786, -1.753, -6.903], [-6.263, -8.906, -6.87], [-5.021, -8.097, -6.83], [-3.776, -8.854, -6.805], [-2.539, -4.474, -6.81], [-5.019, -4.48, -6.804], [-3.778, -5.27, -6.814], [-6.288, -6.237, -5.723], [-2.504, -7.121, -5.71], [-1.261, -2.653, -5.685], [-7.54, -10.682, -5.68], [-6.287, -9.819, -5.661], [-5.033, -7.101, -5.688], [-3.771, -9.839, -5.671], [-2.515, -3.511, -5.663], [-5.038, -3.508, -5.664], [-3.768, -6.259, -5.669], [-5.039, -10.685, -5.655], [-3.777, -2.649, -5.654], [-1.27, -5.337, -4.42], [-1.257, -1.77, -4.405], [-5.046, -4.446, -4.41], [-2.499, -8.012, -4.416], [-2.526, -4.446, -4.404], [-5.035, -0.891, -4.407], [-3.762, -8.898, -4.406], [-6.28, -8.901, -4.407], [-5.026, -8.008, -4.41], [-3.777, -1.768, -4.395], [-2.515, -0.892, -4.399], [-3.784, -5.343, -4.402], [0.0, 0.0, -3.147], [-1.259, -2.67, -3.147], [-2.518, -7.121, -3.147], [-3.777, -9.792, -3.147], [-2.518, 0.0, -3.147], [-3.777, -2.67, -3.147], [-5.036, -7.121, -3.147], [-6.294, -9.792, -3.147], [-5.036, -3.561, -3.147], [-6.294, -6.231, -3.147], [-2.518, -3.561, -3.147], [-3.777, -6.231, -3.147], [-6.294, -8.902, -1.888], [-5.036, -0.89, -1.888], [-1.259, -5.341, -1.888], [-2.518, -8.011, -1.888], [-3.777, -8.902, -1.888], [-2.518, -0.89, -1.888], [-3.777, -5.341, -1.888], [-5.036, -8.011, -1.888], [-3.777, -1.78, -1.888], [-5.036, -4.451, -1.888], [-1.259, -1.78, -1.888], [-2.518, -4.451, -1.888], [-5.036, -7.121, -0.629], [-6.294, -9.792, -0.629], [-5.036, -3.561, -0.629], [-6.294, -6.231, -0.629], [-2.518, -7.121, -0.629], [-3.777, -9.792, -0.629], [-2.518, -3.561, -0.629], [-3.777, -6.231, -0.629], [-2.518, 0.0, -0.629], [-3.777, -2.67, -0.629], [0.0, 0.0, -0.629], [-1.259, -2.67, -0.629], [-3.777, -5.341, 0.629], [-5.036, -8.011, 0.629], [-3.777, -1.78, 0.629], [-5.036, -4.451, 0.629], [-6.294, -5.341, 0.629], [-2.518, -8.011, 0.629], [-1.259, -1.78, 0.629], [-2.518, -4.451, 0.629], [-3.777, -8.902, 0.629], [-2.518, -0.89, 0.629], [-6.294, -8.902, 0.629], [-5.036, -0.89, 0.629], [-2.518, -3.561, 1.888], [-3.777, -6.231, 1.888], [-2.518, 0.0, 1.888], [-3.777, -2.67, 1.888], [-5.036, -3.561, 1.888], [-6.294, -6.231, 1.888], [0.0, 0.0, 1.888], [-1.259, -2.67, 1.888], [-2.518, -7.121, 1.888], [-3.777, -9.792, 1.888], [-5.036, -7.121, 1.888], [-6.294, -9.792, 1.888], [-1.259, -1.78, 3.147], [-2.518, -4.451, 3.147], [-3.777, -8.902, 3.147], [-2.518, -0.89, 3.147], [-3.777, -1.78, 3.147], [-5.036, -4.451, 3.147], [-6.294, -8.902, 3.147], [-5.036, -0.89, 3.147], [-1.259, -5.341, 3.147], [-2.518, -8.011, 3.147], [-3.777, -5.341, 3.147], [-5.036, -8.011, 3.147], [-2.517, -7.116, 4.39], [-6.289, -6.229, 4.402], [-2.518, -3.559, 4.392], [-3.779, -2.679, 4.399], [-3.776, -9.792, 4.416], [-3.776, -6.23, 4.399], [-5.039, -3.558, 4.405], [-5.032, -10.684, 4.414], [-1.26, -2.677, 4.405], [-7.549, -10.682, 4.41], [-5.032, -7.109, 4.411], [-6.289, -9.792, 4.412], [-2.516, -4.464, 5.632], [-1.261, -5.314, 5.65], [-2.514, -8.003, 5.656], [-3.776, -5.309, 5.659], [-3.774, -8.855, 5.69], [-5.036, -4.469, 5.67], [-6.286, -8.846, 5.682], [-3.766, -1.798, 5.68], [-1.254, -1.792, 5.701], [-2.512, -0.947, 5.689], [-5.029, -0.946, 5.694], [-5.033, -7.987, 5.714], [-2.52, -10.607, 6.768], [-2.526, -7.04, 6.814], [-3.766, -9.889, 6.815], [-5.04, -10.626, 6.787], [-6.295, -9.867, 6.796], [-3.755, -6.249, 6.828], [-6.332, -6.219, 6.858], [-2.489, -3.574, 6.854], [-3.753, -2.759, 6.874], [-1.249, -2.764, 6.869], [-5.032, -3.528, 6.886], [-5.045, -6.983, 6.931], [-2.392, -4.992, 8.427], [-2.768, -8.452, 8.852], [-3.548, -1.98, 8.75], [-4.911, -4.38, 8.808], [-5.415, -10.082, 8.809], [-5.314, -7.136, 9.096], [-0.913, -1.832, 10.209], [-3.327, -6.262, 10.859], [-4.382, -8.945, 11.057], [-3.228, -3.582, 10.955], [-6.831, -8.564, 11.536], [-3.39, -0.578, 11.266], [-5.833, -5.7, 12.307], [-3.244, -10.546, 12.81], [-2.155, -2.219, 13.127], [-3.545, -7.637, 13.3], [-4.671, -2.398, 12.97], [-3.306, -4.757, 13.463], [-5.816, -9.621, 14.295], [-5.896, -3.975, 14.901], [-1.934, -6.501, 15.17], [-0.755, -1.113, 15.177], [-4.472, -6.265, 15.434], [-3.328, -8.766, 15.793], [-3.358, -2.84, 15.916], [-5.819, -8.111, 17.189], [-4.589, 0.082, 17.283]]}}], "notes_on_the_results": {"notes": ["the search could add or remove atoms at the chemical potentials given, as if from a reservoir, and the interface energy includes what that gained; had the two crystals been their only source, with pure elements left over, the same cells would give 4.49 J/m², or less if those elements reacted in turn"]}, "run_times": ["structure search with the learned potential PET-MAD, 2 runs (182 to 194 atoms): 1,329 to 1,671 s each on 16 vCPUs (AMD EPYC).", "r²SCAN relaxation in our DFT code, 2 runs (182 to 194 atoms): 605 to 770 s each on 16 vCPUs (AMD EPYC).", "r²SCAN single point in our DFT code (194 atoms): 566 s on 16 vCPUs (AMD EPYC).", "r²SCAN single point in our DFT code (182 atoms): 418 s on 16 vCPUs (Intel Xeon)."]}